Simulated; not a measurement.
{"material": "PdBi₂ on 4H-SiC(0001)", "family": "contacts to silicon carbide", "design": {"semiconductor": "4H-SiC", "face": "(0001)", "contact": "PdBi2"}, "name": "PdBi₂ on 4H-SiC(0001)", "semiconductor": "4H-SiC", "semiconductor_face": "(0001)", "contact": "PdBi2", "contact_structure": "relaxed from COD 9012855", "contact_space_group": "C2/m", "spin": "none, so any magnetic order is left out", "terminating_element": null, "segregated_element": null, "method": "Periodic cells of alternating semiconductor and contact, each with two interfaces and its own orientation of the contact, which takes the strain. The learned potential PET-MAD chose each cell's endings and arrangement. Our DFT code then relaxed all but the semiconductor's middle in r²SCAN (PAW, 480 eV). A barrier joins r²SCAN's Fermi level to the bulk's HSE06 band edges through the electrostatic potential in that middle, with spin–orbit coupling in the valence edge. It is the named face's, and the interface energy is the mean of that face's and the opposite one's. The interface energy is against the bulk semiconductor and the strained contact, whose strain energy is the learned potential's, at the chemical potentials given, which are in the middle of any range that is left free, and against the pure element for any added atoms. That with no reservoir has each cell at the potentials that favour it least, of those that the two crystals allow. A relaxation has settled once its forces are under 0.12 eV/Å and the next step promises under 0.03 eV, or once they are under 0.35 eV/Å and two steps have gained under 0.03 eV.", "check_against_measurements": {"summary": "This method failed its comparison with measurements on such contacts. Against 8 published barriers of cleanly laid or reacted contacts on bare 6H-SiC, it was 0.39 eV off (root mean square), and 0.18 eV too high on average. Seven more, on oxygen-covered 3C-SiC, were 0.71 eV too low. Over all 15, the difference between two contacts was 0.51 eV off, which is worse than the 0.41 eV of predicting none, and had the right sign in only 12 of 23 pairs that differ by 0.2 eV or more. Most compounds, and interface energies, are unchecked. The calculated gaps are 0.11 to 0.14 eV under the measured ones in Hara's thesis (Kyoto University). So these values are this method's, and aren't known to be a real contact's.", "properties": {}}, "notes": ["on this polar face the barrier is rough, as the potential's slope in the semiconductor's middle is followed in a straight line to the face", "every interface is clean and at 0 K; the search lets the outer 3 to 4 Å of each crystal mix, which for a reactive metal can take up most or all of the contact, as that may be only 11 Å thick", "the search is short and can miss the lowest arrangement, and the barriers have no image lowering or band bending", "the k-mesh is shifted to leave out the zone's centre, so states at a band's very edge aren't sampled; a negative barrier means that the Fermi level lies in the band, and its size is rough", "VASP supplied the band edges' small steps from the k-mesh to the true extrema, and the spin–orbit shift", "the search could add or remove outer atoms, so the element that meets the contact needn't be the one that usually ends this face"], "electron_barrier_eV": 1.42, "hole_barrier_eV": 1.71, "hse06_band_gap_eV": 3.14, "interface_energy_J_per_m2": 1.53, "interface_energy_with_no_reservoir_J_per_m2": 2.03, "values_are": "means over the cells", "cells_without_a_result": 0, "barrier_standard_error_eV": 0.14, "barrier_standard_error_is": "from the 0.27 eV by which such a contact's cells usually scatter", "chemical_potentials_against_the_elements_eV": {"Si": -0.36, "C": -0.36, "Pd": -0.3, "Bi": -0.15}, "cells": [{"contact_face": "(100)", "contact_strains_percent": [-4.7, -6.8], "area_angstrom2": 65.5, "formula": "C64Bi24Pd19Si72", "electron_barrier_eV": 1.47, "hole_barrier_eV": 1.66, "interface_energy_J_per_m2": 1.18, "rough_electron_barrier_at_the_opposite_face_eV": 1.35, "k_mesh": [6, 2, 1], "largest_force_eV_per_angstrom": 0.092, "relaxation_settled": true, "thickest_mixed_layer_angstrom": 0.0, "contact_atoms": 43, "contact_atoms_over_3.6_angstrom_from_the_semiconductors": 26, "structure_from_the_learned_potential": {"lattice_angstrom": [[0.0, 5.327, 0.0], [-12.303, 0.0, 0.0], [2.081, -1.33, 37.979]], "species": ["Bi", "Bi", "Bi", "Bi", "Bi", "Bi", "Pd", "Pd", "Pd", "Pd", "Pd", "Pd", "Si", "Si", "Si", "Si", "Si", "Si", "Si", "Si", "C", "C", "C", "C", "C", "C", "C", "C", "Si", "Si", "Si", "Si", "Si", "Si", "Si", "Si", "C", "C", "C", "C", "C", "C", "C", "C", "Si", "Si", "Si", "Si", "Si", "Si", "Si", "Si", "C", "C", "C", "C", "C", "C", "C", "C", "Si", "Si", "Si", "Si", "Si", "Si", "Si", "Si", "C", "C", "C", "C", "C", "C", "C", "C", "Si", "Si", "Si", "Si", "Si", "Si", "Si", "Si", "C", "C", "C", "C", "C", "C", "C", "C", "Si", "Si", "Si", "Si", "Si", "Si", "Si", "Si", "C", "C", "C", "C", "C", "C", "C", "C", "Si", "Si", "Si", "Si", "Si", "Si", "Si", "Si", "C", "C", "C", "C", "C", "C", "C", "C", "Si", "Si", "Si", "Si", "Si", "Si", "Si", "Si", "C", "C", "C", "C", "C", "C", "C", "C", "Si", "Si", "Si", "Si", "Si", "Si", "Si", "Si", "Pd", "Pd", "Pd", "Pd", "Pd", "Pd", "Pd", "Bi", "Bi", "Bi", "Bi", "Bi", "Bi", "Bi", "Bi", "Bi", "Bi", "Bi", "Bi", "Pd", "Pd", "Pd", "Pd", "Pd", "Pd", "Bi", "Bi", "Bi", "Bi", "Bi", "Bi"], "cartesian_positions_angstrom": [[-12.254, 3.25, -13.648], [-6.1, 0.283, -13.585], [-4.088, 3.139, -13.292], [-10.247, 0.388, -13.27], [-8.215, 3.213, -13.026], [-2.064, 0.307, -12.996], [-7.867, 0.669, -11.242], [-1.702, 2.87, -11.247], [-10.857, 2.372, -11.202], [-4.718, 1.198, -11.188], [-5.97, 3.855, -11.176], [-12.13, 5.025, -11.165], [-6.462, 1.99, -9.807], [-0.284, 1.57, -9.813], [-4.234, 4.614, -9.782], [-10.385, 4.265, -9.784], [-2.908, 1.532, -9.712], [-9.059, 2.018, -9.711], [-1.767, 4.654, -9.688], [-7.911, 4.218, -9.683], [-6.182, 1.803, -7.92], [-0.03, 1.742, -7.925], [-4.586, 4.471, -7.898], [-10.734, 4.396, -7.902], [-9.234, 1.765, -7.853], [-3.08, 1.792, -7.851], [-1.532, 4.429, -7.835], [-7.689, 4.451, -7.83], [-10.775, 0.86, -7.289], [-12.295, 3.527, -7.287], [-4.63, 0.914, -7.27], [-6.137, 3.577, -7.267], [-7.693, 0.893, -7.231], [-3.073, 3.56, -7.224], [-1.548, 0.88, -7.208], [-9.218, 3.539, -7.191], [-12.297, 3.539, -5.376], [-1.54, 0.887, -5.332], [-9.225, 3.546, -5.322], [-10.771, 0.877, -5.379], [-6.141, 3.558, -5.365], [-7.686, 0.892, -5.345], [-3.078, 3.553, -5.34], [-4.623, 0.897, -5.366], [-10.769, 4.434, -4.724], [-12.3, 1.771, -4.724], [-7.683, 4.44, -4.719], [-9.232, 1.767, -4.72], [-4.613, 4.447, -4.723], [-6.151, 1.784, -4.722], [-1.532, 4.432, -4.723], [-3.082, 1.777, -4.719], [-10.765, 4.44, -2.836], [-12.303, 1.776, -2.836], [-7.69, 4.44, -2.836], [-9.227, 1.776, -2.836], [-4.614, 4.44, -2.836], [-6.152, 1.776, -2.836], [-1.538, 4.44, -2.836], [-3.076, 1.776, -2.836], [-9.227, 5.327, -2.205], [-10.765, 2.664, -2.205], [-6.152, 5.327, -2.205], [-7.69, 2.664, -2.205], [-3.076, 5.327, -2.205], [-4.614, 2.664, -2.205], [0.0, 0.0, -2.205], [-1.538, 2.664, -2.205], [-9.227, 5.327, -0.312], [-10.765, 2.664, -0.312], [-6.152, 5.327, -0.312], [-7.69, 2.664, -0.312], [-3.076, 5.327, -0.312], [-4.614, 2.664, -0.312], [0.0, 0.0, -0.312], [-1.538, 2.664, -0.312], [-10.765, 4.44, 0.312], [-12.303, 1.776, 0.312], [-7.69, 4.44, 0.312], [-9.227, 1.776, 0.312], [-4.614, 4.44, 0.312], [-6.152, 1.776, 0.312], [-1.538, 4.44, 0.312], [-3.076, 1.776, 0.312], [-10.765, 4.44, 2.199], [-12.303, 1.776, 2.199], [-7.69, 4.44, 2.199], [-9.227, 1.776, 2.199], [-4.614, 4.44, 2.199], [-6.152, 1.776, 2.199], [-1.538, 4.44, 2.199], [-3.076, 1.776, 2.199], [-12.303, 3.552, 2.83], [-1.538, 0.888, 2.83], [-9.227, 3.552, 2.83], [-10.765, 0.888, 2.83], [-6.152, 3.552, 2.83], [-7.69, 0.888, 2.83], [-3.076, 3.552, 2.83], [-4.614, 0.888, 2.83], [-12.302, 3.549, 4.732], [-1.535, 0.886, 4.732], [-9.227, 3.552, 4.728], [-10.766, 0.886, 4.733], [-6.151, 3.558, 4.725], [-7.691, 0.892, 4.725], [-3.074, 3.552, 4.727], [-4.611, 0.893, 4.724], [-10.764, 4.436, 5.354], [-12.301, 1.774, 5.358], [-7.691, 4.445, 5.345], [-9.23, 1.777, 5.35], [-4.611, 4.446, 5.341], [-6.152, 1.78, 5.337], [-1.538, 4.436, 5.351], [-3.072, 1.776, 5.347], [-6.152, 1.786, 7.227], [-4.611, 4.451, 7.231], [-7.692, 4.45, 7.238], [-3.072, 1.778, 7.245], [-9.23, 1.779, 7.248], [-1.541, 4.432, 7.248], [-10.761, 4.433, 7.252], [-12.301, 1.768, 7.262], [-4.614, 2.676, 7.837], [-7.691, 2.675, 7.846], [-6.15, 0.01, 7.852], [-12.303, 5.308, 7.871], [-3.073, 5.328, 7.874], [-1.535, 2.661, 7.884], [-9.231, 5.333, 7.88], [-10.763, 2.662, 7.892], [-4.621, 2.697, 9.724], [-7.693, 2.69, 9.738], [-6.15, 0.021, 9.757], [-0.004, 5.269, 9.759], [-3.072, 5.329, 9.784], [-9.235, 0.014, 9.792], [-1.536, 2.645, 9.816], [-10.766, 2.647, 9.825], [-12.304, 1.72, 10.383], [-3.1, 1.778, 10.376], [-6.146, 1.788, 10.372], [-7.685, 4.478, 10.423], [-9.201, 1.786, 10.435], [-4.617, 4.466, 10.44], [-1.557, 4.423, 10.48], [-10.753, 4.426, 10.481], [-7.523, 2.686, 12.207], [-4.555, 2.367, 12.212], [-0.002, 0.306, 12.296], [-7.594, 0.033, 12.678], [-4.884, 4.991, 12.727], [-2.243, 4.058, 12.801], [-10.071, 4.064, 12.81], [-10.041, 1.426, 13.448], [-2.213, 1.394, 13.535], [-6.076, 1.619, 14.458], [0.002, 3.902, 14.576], [-8.193, 4.01, 15.02], [-3.879, 4.026, 15.213], [-12.228, 1.069, 17.131], [-4.019, 1.154, 17.333], [-8.146, 1.133, 17.313], [-1.94, 3.814, 18.024], [-6.081, 3.831, 18.075], [-10.206, 3.811, 17.934], [-1.954, 1.31, 19.23], [-6.081, 1.302, 19.269], [-10.199, 1.352, 19.256], [-12.2, 4.803, 19.629], [-4.002, 4.753, 19.722], [-8.181, 4.762, 19.669], [-12.237, 2.312, 20.976], [-4.008, 2.242, 20.999], [-8.146, 2.272, 21.007], [-1.913, 5.0, 21.646], [-6.122, 4.997, 21.649], [-10.198, 4.963, 21.64]]}, "structure_relaxed_in_r2scan": {"lattice_angstrom": [[0.0, 5.327, 0.0], [-12.303, 0.0, 0.0], [2.129, -1.251, 37.945]], "species": ["Bi", "Bi", "Bi", "Bi", "Bi", "Bi", "Pd", "Pd", "Pd", "Pd", "Pd", "Pd", "Si", "Si", "Si", "Si", "Si", "Si", "Si", "Si", "C", "C", "C", "C", "C", "C", "C", "C", "Si", "Si", "Si", "Si", "Si", "Si", "Si", "Si", "C", "C", "C", "C", "C", "C", "C", "C", "Si", "Si", "Si", "Si", "Si", "Si", "Si", "Si", "C", "C", "C", "C", "C", "C", "C", "C", "Si", "Si", "Si", "Si", "Si", "Si", "Si", "Si", "C", "C", "C", "C", "C", "C", "C", "C", "Si", "Si", "Si", "Si", "Si", "Si", "Si", "Si", "C", "C", "C", "C", "C", "C", "C", "C", "Si", "Si", "Si", "Si", "Si", "Si", "Si", "Si", "C", "C", "C", "C", "C", "C", "C", "C", "Si", "Si", "Si", "Si", "Si", "Si", "Si", "Si", "C", "C", "C", "C", "C", "C", "C", "C", "Si", "Si", "Si", "Si", "Si", "Si", "Si", "Si", "C", "C", "C", "C", "C", "C", "C", "C", "Si", "Si", "Si", "Si", "Si", "Si", "Si", "Si", "Pd", "Pd", "Pd", "Pd", "Pd", "Pd", "Pd", "Bi", "Bi", "Bi", "Bi", "Bi", "Bi", "Bi", "Bi", "Bi", "Bi", "Bi", "Bi", "Pd", "Pd", "Pd", "Pd", "Pd", "Pd", "Bi", "Bi", "Bi", "Bi", "Bi", "Bi"], "cartesian_positions_angstrom": [[-12.281, 3.178, -13.636], [-6.132, 0.348, -13.521], [-4.105, 3.134, -13.419], [-10.234, 0.346, -13.323], [-8.236, 3.166, -13.066], [-2.071, 0.305, -13.035], [-7.944, 0.639, -11.176], [-1.76, 2.922, -11.209], [-10.85, 2.343, -11.2], [-4.688, 1.223, -11.187], [-5.968, 3.849, -11.208], [-12.12, 5.038, -11.2], [-6.472, 1.992, -9.805], [-0.32, 1.566, -9.808], [-4.249, 4.629, -9.799], [-10.4, 4.251, -9.801], [-2.899, 1.53, -9.683], [-9.058, 2.055, -9.679], [-1.726, 4.694, -9.671], [-7.866, 4.191, -9.662], [-6.182, 1.804, -7.92], [-0.032, 1.746, -7.924], [-4.579, 4.471, -7.909], [-10.724, 4.405, -7.912], [-9.231, 1.777, -7.834], [-3.076, 1.791, -7.832], [-1.526, 4.436, -7.825], [-7.683, 4.456, -7.817], [-10.773, 0.868, -7.296], [-12.288, 3.531, -7.294], [-4.63, 0.913, -7.273], [-6.132, 3.576, -7.27], [-7.692, 0.899, -7.23], [-3.066, 3.562, -7.227], [-1.543, 0.884, -7.194], [-9.215, 3.55, -7.183], [-12.294, 3.541, -5.374], [-1.537, 0.888, -5.321], [-9.225, 3.551, -5.314], [-10.772, 0.878, -5.376], [-6.138, 3.556, -5.362], [-7.687, 0.893, -5.339], [-3.076, 3.554, -5.338], [-4.622, 0.894, -5.363], [-10.77, 4.437, -4.727], [-12.297, 1.774, -4.727], [-7.678, 4.442, -4.722], [-9.232, 1.769, -4.724], [-4.611, 4.446, -4.726], [-6.15, 1.782, -4.726], [-1.53, 4.432, -4.726], [-3.082, 1.778, -4.722], [-10.765, 4.44, -2.836], [-12.303, 1.776, -2.836], [-7.69, 4.44, -2.836], [-9.227, 1.776, -2.836], [-4.614, 4.44, -2.836], [-6.152, 1.776, -2.836], [-1.538, 4.44, -2.836], [-3.076, 1.776, -2.836], [-9.227, 5.327, -2.205], [-10.765, 2.664, -2.205], [-6.152, 5.327, -2.205], [-7.69, 2.664, -2.205], [-3.076, 5.327, -2.205], [-4.614, 2.664, -2.205], [0.0, 0.0, -2.205], [-1.538, 2.664, -2.205], [-9.227, 5.327, -0.312], [-10.765, 2.664, -0.312], [-6.152, 5.327, -0.312], [-7.69, 2.664, -0.312], [-3.076, 5.327, -0.312], [-4.614, 2.664, -0.312], [0.0, 0.0, -0.312], [-1.538, 2.664, -0.312], [-10.765, 4.44, 0.312], [-12.303, 1.776, 0.312], [-7.69, 4.44, 0.312], [-9.227, 1.776, 0.312], [-4.614, 4.44, 0.312], [-6.152, 1.776, 0.312], [-1.538, 4.44, 0.312], [-3.076, 1.776, 0.312], [-10.765, 4.44, 2.199], [-12.303, 1.776, 2.199], [-7.69, 4.44, 2.199], [-9.227, 1.776, 2.199], [-4.614, 4.44, 2.199], [-6.152, 1.776, 2.199], [-1.538, 4.44, 2.199], [-3.076, 1.776, 2.199], [-12.303, 3.552, 2.83], [-1.538, 0.888, 2.83], [-9.227, 3.552, 2.83], [-10.765, 0.888, 2.83], [-6.152, 3.552, 2.83], [-7.69, 0.888, 2.83], [-3.076, 3.552, 2.83], [-4.614, 0.888, 2.83], [-12.303, 3.551, 4.725], [-1.536, 0.888, 4.725], [-9.228, 3.553, 4.72], [-10.766, 0.888, 4.726], [-6.152, 3.558, 4.72], [-7.692, 0.893, 4.722], [-3.076, 3.552, 4.72], [-4.613, 0.893, 4.721], [-10.764, 4.438, 5.353], [-12.302, 1.776, 5.358], [-7.693, 4.444, 5.344], [-9.231, 1.78, 5.352], [-4.611, 4.445, 5.342], [-6.153, 1.782, 5.342], [-1.539, 4.438, 5.35], [-3.073, 1.778, 5.35], [-6.154, 1.79, 7.228], [-4.61, 4.451, 7.225], [-7.695, 4.452, 7.228], [-3.072, 1.781, 7.24], [-9.231, 1.784, 7.243], [-1.539, 4.436, 7.236], [-10.765, 4.437, 7.238], [-12.303, 1.773, 7.251], [-4.613, 2.679, 7.846], [-7.693, 2.682, 7.854], [-6.152, 0.009, 7.853], [-12.304, 5.314, 7.866], [-3.071, 5.33, 7.874], [-1.534, 2.666, 7.888], [-9.234, 5.336, 7.878], [-10.768, 2.667, 7.894], [-4.618, 2.709, 9.736], [-7.697, 2.703, 9.746], [-6.152, 0.024, 9.737], [-0.006, 5.279, 9.749], [-3.072, 5.335, 9.766], [-9.24, 0.018, 9.771], [-1.534, 2.653, 9.804], [-10.771, 2.656, 9.809], [-12.305, 1.733, 10.404], [-3.09, 1.777, 10.377], [-6.146, 1.786, 10.353], [-7.692, 4.499, 10.434], [-9.215, 1.786, 10.428], [-4.617, 4.483, 10.448], [-1.558, 4.43, 10.464], [-10.755, 4.434, 10.459], [-7.517, 2.632, 12.193], [-4.533, 2.241, 12.246], [0.006, 0.328, 12.307], [-7.57, -0.013, 12.696], [-4.912, 4.889, 12.746], [-2.251, 4.073, 12.771], [-10.062, 4.049, 12.773], [-10.021, 1.394, 13.434], [-2.186, 1.382, 13.565], [-6.095, 1.555, 14.459], [0.01, 3.84, 14.524], [-8.226, 3.988, 15.02], [-3.854, 4.006, 15.21], [-12.222, 1.061, 17.185], [-3.99, 1.131, 17.333], [-8.175, 1.087, 17.336], [-1.918, 3.839, 18.054], [-6.077, 3.852, 18.076], [-10.235, 3.83, 17.967], [-1.953, 1.309, 19.263], [-6.087, 1.295, 19.246], [-10.194, 1.335, 19.287], [-12.2, 4.834, 19.712], [-4.003, 4.784, 19.75], [-8.184, 4.763, 19.705], [-12.229, 2.315, 21.012], [-4.028, 2.264, 20.985], [-8.137, 2.26, 21.011], [-1.924, 5.01, 21.68], [-6.131, 5.012, 21.635], [-10.18, 4.945, 21.712]]}}, {"contact_face": "(201)", "contact_strains_percent": [-3.7, -6.8], "area_angstrom2": 73.7, "formula": "C81Bi25Pd17Si90", "electron_barrier_eV": 1.49, "hole_barrier_eV": 1.64, "interface_energy_J_per_m2": 1.57, "rough_electron_barrier_at_the_opposite_face_eV": 1.4, "k_mesh": [4, 4, 1], "largest_force_eV_per_angstrom": 0.091, "relaxation_settled": true, "thickest_mixed_layer_angstrom": 0.0, "contact_atoms": 42, "contact_atoms_over_3.6_angstrom_from_the_semiconductors": 25, "structure_from_the_learned_potential": {"lattice_angstrom": [[-1.538, 7.991, 0.0], [-9.227, 0.0, 0.0], [-1.888, -4.274, 39.359]], "species": ["Bi", "Bi", "Bi", "Bi", "Bi", "Bi", "Bi", "Bi", "Pd", "Pd", "Pd", "Pd", "Pd", "Si", "Si", "Si", "Si", "Si", "Si", "Si", "Si", "Si", "C", "C", "C", "C", "C", "C", "C", "C", "C", "Si", "Si", "Si", "Si", "Si", "Si", "Si", "Si", "Si", "C", "C", "C", "C", "C", "C", "C", "C", "C", "Si", "Si", "Si", "Si", "Si", "Si", "Si", "Si", "Si", "C", "C", "C", "C", "C", "C", "C", "C", "C", "Si", "Si", "Si", "Si", "Si", "Si", "Si", "Si", "Si", "C", "C", "C", "C", "C", "C", "C", "C", "C", "Si", "Si", "Si", "Si", "Si", "Si", "Si", "Si", "Si", "C", "C", "C", "C", "C", "C", "C", "C", "C", "Si", "Si", "Si", "Si", "Si", "Si", "Si", "Si", "Si", "C", "C", "C", "C", "C", "C", "C", "C", "C", "Si", "Si", "Si", "Si", "Si", "Si", "Si", "Si", "Si", "C", "C", "C", "C", "C", "C", "C", "C", "C", "Si", "Si", "Si", "Si", "Si", "Si", "Si", "Si", "Si", "C", "C", "C", "C", "C", "C", "C", "C", "C", "Si", "Si", "Si", "Si", "Si", "Si", "Si", "Si", "Si", "C", "C", "C", "C", "C", "C", "C", "C", "C", "Si", "Si", "Si", "Si", "Si", "Si", "Si", "Si", "Si", "Pd", "Pd", "Bi", "Pd", "Pd", "Bi", "Bi", "Bi", "Bi", "Pd", "Pd", "Bi", "Bi", "Bi", "Bi", "Pd", "Pd", "Bi", "Bi", "Bi", "Bi", "Pd", "Pd", "Bi", "Bi", "Bi", "Bi", "Pd", "Pd"], "cartesian_positions_angstrom": [[-8.969, 7.562, -17.532], [-7.74, 3.815, -17.3], [-1.305, 0.765, -16.223], [-3.458, 5.558, -16.171], [-4.323, 2.342, -16.061], [-6.518, 6.387, -15.494], [-0.995, 3.802, -15.233], [-7.351, 1.697, -14.784], [-2.428, 1.672, -13.75], [-7.732, 4.423, -13.718], [-5.008, 0.821, -13.699], [-4.684, 4.704, -13.671], [-2.832, 7.027, -13.64], [-4.292, 2.729, -12.424], [-4.746, 7.756, -12.359], [-8.87, 0.043, -12.269], [-2.75, 5.114, -12.259], [-8.292, 2.612, -12.246], [-9.37, 5.378, -12.246], [-6.302, 5.693, -12.239], [-7.877, 7.628, -12.19], [-1.43, 2.958, -12.12], [-4.583, 2.665, -10.51], [-4.625, 7.976, -10.444], [-7.723, 2.662, -10.427], [-3.046, 5.32, -10.397], [-6.168, 5.331, -10.387], [-9.206, -0.001, -10.382], [-9.238, 5.33, -10.351], [-7.706, 7.978, -10.35], [-1.541, 2.669, -10.279], [-6.153, 1.785, -9.858], [-4.608, 4.438, -9.826], [-3.07, 7.1, -9.81], [-3.084, 1.762, -9.79], [-7.696, 4.434, -9.775], [-6.156, 7.104, -9.745], [-9.23, 1.763, -9.72], [-9.233, 7.101, -9.706], [-1.538, 4.444, -9.686], [-6.148, 1.785, -7.932], [-4.613, 4.432, -7.917], [-3.077, 7.103, -7.902], [-3.089, 1.765, -7.893], [-7.692, 4.433, -7.882], [-6.152, 7.1, -7.868], [-9.224, 1.771, -7.848], [-9.23, 7.102, -7.839], [-1.539, 4.445, -7.826], [-6.148, 3.548, -7.263], [-4.61, 6.208, -7.258], [-4.623, 0.889, -7.254], [-1.546, 0.882, -7.245], [-3.085, 3.543, -7.246], [-7.678, 0.895, -7.239], [-7.688, 6.208, -7.233], [-9.224, 3.55, -7.223], [-1.546, 6.222, -7.221], [-1.542, 6.22, -5.337], [-1.541, 0.886, -5.351], [-3.08, 3.547, -5.353], [-7.688, 6.21, -5.344], [-7.682, 0.892, -5.348], [-9.226, 3.552, -5.338], [-4.611, 6.21, -5.359], [-4.618, 0.888, -5.357], [-6.149, 3.55, -5.362], [-9.226, 7.105, -4.721], [-9.227, 1.774, -4.723], [-1.542, 4.438, -4.722], [-6.15, 7.101, -4.728], [-6.149, 1.777, -4.723], [-7.685, 4.436, -4.721], [-3.08, 7.102, -4.72], [-3.079, 1.773, -4.725], [-4.614, 4.437, -4.726], [-9.227, 7.103, -2.836], [-9.227, 1.776, -2.836], [-1.538, 4.44, -2.836], [-6.152, 7.103, -2.836], [-6.152, 1.776, -2.836], [-7.69, 4.44, -2.836], [-3.076, 7.103, -2.836], [-3.076, 1.776, -2.836], [-4.614, 4.44, -2.836], [-6.152, 0.0, -2.205], [-7.69, 2.664, -2.205], [-9.227, 5.327, -2.205], [-3.076, 0.0, -2.205], [-4.614, 2.664, -2.205], [-6.152, 5.327, -2.205], [0.0, 0.0, -2.205], [-1.538, 2.664, -2.205], [-3.076, 5.327, -2.205], [-6.152, 0.0, -0.312], [-7.69, 2.664, -0.312], [-9.227, 5.327, -0.312], [-3.076, 0.0, -0.312], [-4.614, 2.664, -0.312], [-6.152, 5.327, -0.312], [0.0, 0.0, -0.312], [-1.538, 2.664, -0.312], [-3.076, 5.327, -0.312], [-9.227, 7.103, 0.312], [-9.227, 1.776, 0.312], [-1.538, 4.44, 0.312], [-6.152, 7.103, 0.312], [-6.152, 1.776, 0.312], [-7.69, 4.44, 0.312], [-3.076, 7.103, 0.312], [-3.076, 1.776, 0.312], [-4.614, 4.44, 0.312], [-9.227, 7.103, 2.199], [-9.227, 1.776, 2.199], [-1.538, 4.44, 2.199], [-6.152, 7.103, 2.199], [-6.152, 1.776, 2.199], [-7.69, 4.44, 2.199], [-3.076, 7.103, 2.199], [-3.076, 1.776, 2.199], [-4.614, 4.44, 2.199], [-1.538, 6.215, 2.83], [-1.538, 0.888, 2.83], [-3.076, 3.552, 2.83], [-7.69, 6.215, 2.83], [-7.69, 0.888, 2.83], [-9.227, 3.552, 2.83], [-4.614, 6.215, 2.83], [-4.614, 0.888, 2.83], [-6.152, 3.552, 2.83], [-1.537, 6.216, 4.728], [-1.537, 0.889, 4.729], [-3.075, 3.553, 4.727], [-7.691, 6.218, 4.728], [-7.688, 0.888, 4.728], [-9.228, 3.551, 4.728], [-4.615, 6.218, 4.73], [-4.611, 0.89, 4.728], [-6.148, 3.554, 4.728], [-9.229, 7.104, 5.352], [-9.225, 1.776, 5.352], [-1.538, 4.441, 5.349], [-6.155, 7.106, 5.348], [-6.15, 1.777, 5.347], [-7.69, 4.44, 5.344], [-3.074, 7.103, 5.347], [-3.074, 1.779, 5.348], [-4.61, 4.442, 5.35], [-7.69, 4.439, 7.233], [-6.148, 1.779, 7.239], [-3.075, 7.102, 7.24], [-9.234, 7.104, 7.249], [-9.222, 1.776, 7.247], [-1.537, 4.442, 7.243], [-3.072, 1.779, 7.244], [-6.156, 7.108, 7.248], [-4.607, 4.442, 7.248], [-6.157, 5.321, 7.849], [-4.604, 7.993, 7.857], [-6.167, 0.011, 7.869], [-4.615, 2.662, 7.868], [-7.68, 2.669, 7.875], [-1.53, 2.669, 7.869], [-1.546, 7.991, 7.879], [-9.226, 5.322, 7.873], [-3.065, 5.334, 7.884], [-6.155, 5.322, 9.756], [-7.666, 2.675, 9.763], [-4.61, 7.996, 9.761], [-6.182, 0.013, 9.785], [-1.559, 7.992, 9.784], [-4.616, 2.666, 9.778], [-1.524, 2.662, 9.773], [-9.23, 5.313, 9.768], [-3.061, 5.34, 9.8], [-6.16, 7.109, 10.264], [-4.61, 4.446, 10.349], [-3.069, 1.783, 10.367], [-9.195, 1.784, 10.382], [-9.264, 7.084, 10.392], [-7.692, 4.438, 10.459], [-6.154, 1.792, 10.496], [-1.526, 4.426, 10.454], [-3.085, 7.117, 10.503], [-5.943, 1.904, 12.863], [-7.658, 4.503, 12.824], [-6.492, 7.151, 12.898], [-1.467, 4.155, 12.817], [-3.244, 7.136, 12.907], [-4.296, 4.6, 13.075], [-8.798, 1.961, 13.069], [-9.665, 6.668, 13.079], [-2.885, 1.665, 13.079], [-5.227, 6.487, 15.201], [-4.59, 2.821, 15.232], [-6.928, 4.236, 15.582], [-5.918, 0.477, 15.734], [-1.76, 3.172, 16.258], [-2.57, 7.326, 16.223], [-3.278, 0.858, 16.812], [-3.777, 4.915, 16.98], [-8.221, 1.871, 17.944], [-9.106, 5.745, 17.885], [-4.994, 2.676, 18.1], [-5.868, 6.507, 17.975], [-10.193, 3.493, 19.057], [-10.769, 7.575, 19.144], [-2.361, 1.065, 19.498], [-3.083, 5.302, 19.661], [-7.088, 4.139, 20.622], [-6.532, 0.045, 20.255], [-8.563, 1.854, 20.914], [-9.422, 5.618, 20.884]]}, "structure_relaxed_in_r2scan": {"lattice_angstrom": [[-1.538, 7.991, 0.0], [-9.227, 0.0, 0.0], [-1.934, -4.282, 39.345]], "species": ["Bi", "Bi", "Bi", "Bi", "Bi", "Bi", "Bi", "Bi", "Pd", "Pd", "Pd", "Pd", "Pd", "Si", "Si", "Si", "Si", "Si", "Si", "Si", "Si", "Si", "C", "C", "C", "C", "C", "C", "C", "C", "C", "Si", "Si", "Si", "Si", "Si", "Si", "Si", "Si", "Si", "C", "C", "C", "C", "C", "C", "C", "C", "C", "Si", "Si", "Si", "Si", "Si", "Si", "Si", "Si", "Si", "C", "C", "C", "C", "C", "C", "C", "C", "C", "Si", "Si", "Si", "Si", "Si", "Si", "Si", "Si", "Si", "C", "C", "C", "C", "C", "C", "C", "C", "C", "Si", "Si", "Si", "Si", "Si", "Si", "Si", "Si", "Si", "C", "C", "C", "C", "C", "C", "C", "C", "C", "Si", "Si", "Si", "Si", "Si", "Si", "Si", "Si", "Si", "C", "C", "C", "C", "C", "C", "C", "C", "C", "Si", "Si", "Si", "Si", "Si", "Si", "Si", "Si", "Si", "C", "C", "C", "C", "C", "C", "C", "C", "C", "Si", "Si", "Si", "Si", "Si", "Si", "Si", "Si", "Si", "C", "C", "C", "C", "C", "C", "C", "C", "C", "Si", "Si", "Si", "Si", "Si", "Si", "Si", "Si", "Si", "C", "C", "C", "C", "C", "C", "C", "C", "C", "Si", "Si", "Si", "Si", "Si", "Si", "Si", "Si", "Si", "Pd", "Pd", "Bi", "Pd", "Pd", "Bi", "Bi", "Bi", "Bi", "Pd", "Pd", "Bi", "Bi", "Bi", "Bi", "Pd", "Pd", "Bi", "Bi", "Bi", "Bi", "Pd", "Pd", "Bi", "Bi", "Bi", "Bi", "Pd", "Pd"], "cartesian_positions_angstrom": [[-8.961, 7.492, -17.552], [-7.6, 3.816, -17.28], [-1.327, 0.728, -16.205], [-3.418, 5.532, -16.139], [-4.379, 2.358, -16.072], [-6.54, 6.401, -15.528], [-0.959, 3.766, -15.305], [-7.395, 1.604, -14.808], [-2.442, 1.657, -13.73], [-7.706, 4.363, -13.751], [-5.033, 0.84, -13.703], [-4.701, 4.774, -13.634], [-2.802, 7.012, -13.598], [-4.313, 2.74, -12.424], [-4.742, 7.771, -12.372], [-8.864, 0.097, -12.254], [-2.758, 5.076, -12.251], [-8.278, 2.624, -12.236], [-9.321, 5.376, -12.264], [-6.345, 5.672, -12.234], [-7.864, 7.654, -12.18], [-1.441, 2.968, -12.127], [-4.587, 2.666, -10.506], [-4.627, 7.968, -10.455], [-7.726, 2.67, -10.413], [-3.043, 5.32, -10.392], [-6.173, 5.332, -10.385], [-9.204, 0.012, -10.374], [-9.239, 5.338, -10.354], [-7.702, 7.978, -10.335], [-1.543, 2.67, -10.282], [-6.152, 1.788, -9.852], [-4.607, 4.437, -9.828], [-3.07, 7.103, -9.818], [-3.086, 1.761, -9.799], [-7.698, 4.442, -9.768], [-6.155, 7.102, -9.74], [-9.232, 1.773, -9.711], [-9.232, 7.108, -9.702], [-1.537, 4.444, -9.688], [-6.15, 1.788, -7.923], [-4.612, 4.436, -7.913], [-3.077, 7.108, -7.903], [-3.09, 1.766, -7.894], [-7.694, 4.438, -7.875], [-6.15, 7.103, -7.863], [-9.226, 1.775, -7.842], [-9.231, 7.103, -7.836], [-1.537, 4.448, -7.827], [-6.148, 3.552, -7.264], [-4.608, 6.212, -7.26], [-4.623, 0.893, -7.255], [-1.549, 0.885, -7.249], [-3.085, 3.545, -7.252], [-7.679, 0.897, -7.241], [-7.688, 6.211, -7.235], [-9.225, 3.553, -7.222], [-1.548, 6.226, -7.225], [-1.544, 6.222, -5.338], [-1.543, 0.887, -5.352], [-3.08, 3.549, -5.353], [-7.688, 6.211, -5.344], [-7.683, 0.892, -5.347], [-9.226, 3.553, -5.336], [-4.611, 6.212, -5.359], [-4.619, 0.888, -5.355], [-6.149, 3.551, -5.36], [-9.226, 7.105, -4.723], [-9.228, 1.774, -4.725], [-1.542, 4.441, -4.724], [-6.15, 7.102, -4.728], [-6.149, 1.778, -4.724], [-7.686, 4.437, -4.722], [-3.081, 7.105, -4.722], [-3.08, 1.775, -4.727], [-4.615, 4.438, -4.728], [-9.227, 7.103, -2.836], [-9.227, 1.776, -2.836], [-1.538, 4.44, -2.836], [-6.152, 7.103, -2.836], [-6.152, 1.776, -2.836], [-7.69, 4.44, -2.836], [-3.076, 7.103, -2.836], [-3.076, 1.776, -2.836], [-4.614, 4.44, -2.836], [-6.152, 0.0, -2.205], [-7.69, 2.664, -2.205], [-9.227, 5.327, -2.205], [-3.076, 0.0, -2.205], [-4.614, 2.664, -2.205], [-6.152, 5.327, -2.205], [0.0, 0.0, -2.205], [-1.538, 2.664, -2.205], [-3.076, 5.327, -2.205], [-6.152, 0.0, -0.312], [-7.69, 2.664, -0.312], [-9.227, 5.327, -0.312], [-3.076, 0.0, -0.312], [-4.614, 2.664, -0.312], [-6.152, 5.327, -0.312], [0.0, 0.0, -0.312], [-1.538, 2.664, -0.312], [-3.076, 5.327, -0.312], [-9.227, 7.103, 0.312], [-9.227, 1.776, 0.312], [-1.538, 4.44, 0.312], [-6.152, 7.103, 0.312], [-6.152, 1.776, 0.312], [-7.69, 4.44, 0.312], [-3.076, 7.103, 0.312], [-3.076, 1.776, 0.312], [-4.614, 4.44, 0.312], [-9.227, 7.103, 2.199], [-9.227, 1.776, 2.199], [-1.538, 4.44, 2.199], [-6.152, 7.103, 2.199], [-6.152, 1.776, 2.199], [-7.69, 4.44, 2.199], [-3.076, 7.103, 2.199], [-3.076, 1.776, 2.199], [-4.614, 4.44, 2.199], [-1.538, 6.215, 2.83], [-1.538, 0.888, 2.83], [-3.076, 3.552, 2.83], [-7.69, 6.215, 2.83], [-7.69, 0.888, 2.83], [-9.227, 3.552, 2.83], [-4.614, 6.215, 2.83], [-4.614, 0.888, 2.83], [-6.152, 3.552, 2.83], [-1.538, 6.218, 4.724], [-1.536, 0.89, 4.724], [-3.074, 3.556, 4.723], [-7.69, 6.219, 4.724], [-7.687, 0.891, 4.724], [-9.227, 3.554, 4.722], [-4.613, 6.218, 4.726], [-4.611, 0.891, 4.724], [-6.148, 3.555, 4.724], [-9.228, 7.107, 5.352], [-9.225, 1.779, 5.352], [-1.536, 4.444, 5.351], [-6.153, 7.108, 5.351], [-6.149, 1.779, 5.35], [-7.689, 4.442, 5.346], [-3.074, 7.106, 5.352], [-3.073, 1.781, 5.35], [-4.609, 4.443, 5.353], [-7.685, 4.442, 7.228], [-6.147, 1.782, 7.237], [-3.074, 7.107, 7.24], [-9.232, 7.107, 7.242], [-9.222, 1.781, 7.238], [-1.535, 4.447, 7.238], [-3.07, 1.785, 7.24], [-6.155, 7.112, 7.245], [-4.604, 4.446, 7.247], [-6.153, 5.326, 7.855], [-4.604, 8.0, 7.864], [-6.166, 0.014, 7.874], [-4.613, 2.666, 7.875], [-7.68, 2.671, 7.876], [-1.528, 2.674, 7.872], [-1.545, 7.998, 7.882], [-9.22, 5.324, 7.871], [-3.061, 5.34, 7.893], [-6.149, 5.329, 9.759], [-7.67, 2.673, 9.758], [-4.606, 8.007, 9.763], [-6.175, 0.015, 9.787], [-1.556, 7.996, 9.778], [-4.616, 2.67, 9.783], [-1.523, 2.67, 9.771], [-9.218, 5.313, 9.757], [-3.051, 5.346, 9.804], [-6.151, 7.116, 10.26], [-4.6, 4.452, 10.332], [-3.067, 1.793, 10.365], [-9.2, 1.785, 10.376], [-9.259, 7.082, 10.367], [-7.686, 4.434, 10.451], [-6.158, 1.796, 10.514], [-1.515, 4.437, 10.464], [-3.082, 7.12, 10.524], [-5.994, 1.892, 12.899], [-7.545, 4.492, 12.827], [-6.483, 7.175, 12.892], [-1.476, 4.14, 12.829], [-3.28, 7.142, 12.937], [-4.346, 4.598, 13.04], [-8.833, 1.981, 13.047], [-9.709, 6.618, 12.999], [-2.9, 1.695, 13.08], [-5.224, 6.436, 15.191], [-4.595, 2.83, 15.228], [-6.959, 4.185, 15.587], [-5.937, 0.463, 15.656], [-1.771, 3.14, 16.279], [-2.586, 7.368, 16.258], [-3.32, 0.833, 16.828], [-3.746, 4.916, 16.968], [-8.197, 1.878, 17.873], [-9.183, 5.72, 17.791], [-4.992, 2.672, 18.116], [-5.928, 6.423, 17.935], [-10.206, 3.443, 19.029], [-10.764, 7.575, 19.123], [-2.402, 0.984, 19.524], [-3.074, 5.268, 19.642], [-6.995, 4.153, 20.67], [-6.545, -0.002, 20.195], [-8.524, 1.871, 20.856], [-9.406, 5.55, 20.822]]}}, {"contact_face": "(110)", "contact_strains_percent": [4.5, -6.8], "area_angstrom2": 73.7, "formula": "C81Bi25Pd16Si90", "electron_barrier_eV": 1.4, "hole_barrier_eV": 1.73, "interface_energy_J_per_m2": 1.65, "rough_electron_barrier_at_the_opposite_face_eV": 1.31, "k_mesh": [6, 2, 1], "largest_force_eV_per_angstrom": 0.082, "relaxation_settled": true, "thickest_mixed_layer_angstrom": 0.0, "contact_atoms": 41, "contact_atoms_over_3.6_angstrom_from_the_semiconductors": 26, "structure_from_the_learned_potential": {"lattice_angstrom": [[0.0, 5.327, 0.0], [-13.841, -2.664, 0.0], [-2.389, -0.553, 39.58]], "species": ["Bi", "Bi", "Bi", "Bi", "Bi", "Bi", "Pd", "Pd", "Pd", "Pd", "Pd", "Si", "Si", "Si", "Si", "Si", "Si", "Si", "Si", "Si", "C", "C", "C", "C", "C", "C", "C", "C", "C", "Si", "Si", "Si", "Si", "Si", "Si", "Si", "Si", "Si", "C", "C", "C", "C", "C", "C", "C", "C", "C", "Si", "Si", "Si", "Si", "Si", "Si", "Si", "Si", "Si", "C", "C", "C", "C", "C", "C", "C", "C", "C", "Si", "Si", "Si", "Si", "Si", "Si", "Si", "Si", "Si", "C", "C", "C", "C", "C", "C", "C", "C", "C", "Si", "Si", "Si", "Si", "Si", "Si", "Si", "Si", "Si", "C", "C", "C", "C", "C", "C", "C", "C", "C", "Si", "Si", "Si", "Si", "Si", "Si", "Si", "Si", "Si", "C", "C", "C", "C", "C", "C", "C", "C", "C", "Si", "Si", "Si", "Si", "Si", "Si", "Si", "Si", "Si", "C", "C", "C", "C", "C", "C", "C", "C", "C", "Si", "Si", "Si", "Si", "Si", "Si", "Si", "Si", "Si", "C", "C", "C", "C", "C", "C", "C", "C", "C", "Si", "Si", "Si", "Si", "Si", "Si", "Si", "Si", "Si", "C", "C", "C", "C", "C", "C", "C", "C", "C", "Si", "Si", "Si", "Si", "Si", "Si", "Si", "Si", "Si", "Pd", "Pd", "Pd", "Bi", "Bi", "Bi", "Bi", "Bi", "Pd", "Pd", "Bi", "Bi", "Bi", "Bi", "Pd", "Pd", "Bi", "Bi", "Bi", "Bi", "Pd", "Pd", "Bi", "Bi", "Bi", "Bi", "Pd", "Pd", "Bi", "Bi"], "cartesian_positions_angstrom": [[-10.189, 0.02, -16.709], [-3.35, 2.066, -16.111], [-5.37, -0.506, -15.834], [-13.927, -1.112, -15.778], [-8.121, -1.785, -15.016], [-11.678, 1.95, -14.746], [-0.165, 3.673, -13.652], [-10.698, -0.872, -13.728], [-3.132, 3.628, -13.665], [-7.394, 0.929, -13.643], [-4.555, 0.949, -13.606], [-9.308, 0.408, -12.318], [-12.604, -0.41, -12.344], [-1.61, 2.418, -12.258], [-2.767, 0.185, -12.266], [-4.845, 2.822, -12.25], [-0.147, 0.248, -12.218], [-6.106, -0.408, -12.24], [-10.22, 2.678, -12.234], [-7.774, 2.778, -12.182], [-12.336, -0.024, -10.468], [-9.226, 0.034, -10.424], [-10.744, 2.684, -10.41], [-3.058, 0.002, -10.392], [-1.555, 2.66, -10.38], [-4.622, 2.656, -10.381], [-6.146, -0.029, -10.384], [-0.015, 5.322, -10.36], [-7.678, 2.647, -10.312], [-12.297, 1.765, -9.837], [-10.772, -0.87, -9.809], [-3.086, 1.77, -9.753], [-7.696, -0.882, -9.759], [-4.6, 4.433, -9.758], [-6.145, 1.75, -9.753], [-1.542, 4.432, -9.748], [-0.016, 1.774, -9.742], [-9.224, 1.78, -9.716], [-12.299, 1.768, -7.921], [-10.769, -0.881, -7.909], [-3.08, 1.775, -7.87], [-7.698, -0.882, -7.874], [-4.607, 4.438, -7.873], [-6.149, 1.762, -7.868], [-1.539, 4.432, -7.867], [-13.843, -0.887, -7.869], [-9.233, 1.776, -7.849], [-12.3, -1.782, -7.262], [-10.773, 0.886, -7.246], [-6.152, 3.548, -7.244], [-13.835, 0.888, -7.246], [-9.235, -1.768, -7.24], [-1.541, 0.884, -7.235], [-4.611, 0.883, -7.23], [-3.075, 3.548, -7.23], [-7.691, 0.886, -7.226], [-1.536, 0.888, -5.348], [-12.3, -1.779, -5.364], [-13.836, 0.89, -5.354], [-9.231, -1.775, -5.349], [-10.771, 0.885, -5.354], [-6.15, 3.552, -5.353], [-7.688, 0.887, -5.341], [-3.076, 3.55, -5.343], [-4.613, 0.888, -5.344], [-13.838, -0.888, -4.728], [-10.768, -0.889, -4.724], [-12.302, 1.776, -4.724], [-7.69, -0.89, -4.722], [-9.23, 1.773, -4.724], [-4.614, 4.44, -4.72], [-6.151, 1.776, -4.72], [-1.536, 4.439, -4.723], [-3.074, 1.774, -4.719], [-13.841, -0.888, -2.836], [-10.765, -0.888, -2.836], [-12.303, 1.776, -2.836], [-7.69, -0.888, -2.836], [-9.227, 1.776, -2.836], [-4.614, 4.44, -2.836], [-6.152, 1.776, -2.836], [-1.538, 4.44, -2.836], [-3.076, 1.776, -2.836], [-12.303, 0.0, -2.205], [-9.227, 0.0, -2.205], [-10.765, 2.664, -2.205], [-6.152, 0.0, -2.205], [-7.69, 2.664, -2.205], [-3.076, 0.0, -2.205], [-4.614, 2.664, -2.205], [0.0, 0.0, -2.205], [-1.538, 2.664, -2.205], [-12.303, 0.0, -0.312], [-9.227, 0.0, -0.312], [-10.765, 2.664, -0.312], [-6.152, 0.0, -0.312], [-7.69, 2.664, -0.312], [-3.076, 0.0, -0.312], [-4.614, 2.664, -0.312], [0.0, 0.0, -0.312], [-1.538, 2.664, -0.312], [-13.841, -0.888, 0.312], [-10.765, -0.888, 0.312], [-12.303, 1.776, 0.312], [-7.69, -0.888, 0.312], [-9.227, 1.776, 0.312], [-4.614, 4.44, 0.312], [-6.152, 1.776, 0.312], [-1.538, 4.44, 0.312], [-3.076, 1.776, 0.312], [-13.841, -0.888, 2.199], [-10.765, -0.888, 2.199], [-12.303, 1.776, 2.199], [-7.69, -0.888, 2.199], [-9.227, 1.776, 2.199], [-4.614, 4.44, 2.199], [-6.152, 1.776, 2.199], [-1.538, 4.44, 2.199], [-3.076, 1.776, 2.199], [-1.538, 0.888, 2.83], [-12.303, -1.776, 2.83], [-13.841, 0.888, 2.83], [-9.227, -1.776, 2.83], [-10.765, 0.888, 2.83], [-6.152, 3.552, 2.83], [-7.69, 0.888, 2.83], [-3.076, 3.552, 2.83], [-4.614, 0.888, 2.83], [-1.535, 0.891, 4.73], [-12.302, -1.776, 4.734], [-13.836, 0.887, 4.734], [-9.234, -1.78, 4.727], [-10.763, 0.888, 4.739], [-6.153, 3.561, 4.715], [-7.693, 0.888, 4.727], [-3.068, 3.551, 4.72], [-4.614, 0.892, 4.722], [-13.837, -0.888, 5.358], [-10.767, -0.89, 5.358], [-12.3, 1.776, 5.364], [-7.7, -0.893, 5.335], [-9.227, 1.775, 5.361], [-4.606, 4.438, 5.326], [-6.155, 1.79, 5.33], [-1.532, 4.441, 5.348], [-3.076, 1.778, 5.343], [-4.608, 4.444, 7.205], [-7.701, -0.893, 7.22], [-6.152, 1.804, 7.217], [-3.08, 1.784, 7.233], [-1.539, 4.435, 7.25], [-13.836, -0.891, 7.262], [-10.762, -0.896, 7.258], [-12.296, 1.772, 7.276], [-9.222, 1.775, 7.267], [-6.154, 0.014, 7.762], [-3.085, 0.011, 7.848], [-1.544, 2.653, 7.872], [-4.611, 2.679, 7.858], [-13.843, 2.659, 7.881], [-7.686, 2.673, 7.881], [-9.226, -0.007, 7.882], [-12.293, -0.012, 7.901], [-10.753, 2.664, 7.908], [-6.156, 0.032, 9.596], [-3.104, 0.014, 9.747], [-1.558, 2.642, 9.773], [-9.215, -0.014, 9.784], [-4.613, 2.693, 9.78], [-12.303, -0.026, 9.813], [-0.018, 5.31, 9.808], [-10.746, 2.654, 9.828], [-7.666, 2.683, 9.84], [-1.59, 4.418, 10.344], [-7.615, -0.827, 10.375], [-6.116, 1.746, 10.366], [-4.677, -0.834, 10.353], [-12.295, 1.757, 10.398], [-0.022, 1.77, 10.427], [-9.203, 1.755, 10.445], [-3.099, 1.776, 10.473], [-10.753, -0.9, 10.532], [-5.963, 0.105, 12.222], [-3.354, 1.627, 12.821], [-10.936, -0.9, 12.905], [-2.216, 4.371, 13.005], [-8.718, 0.78, 12.971], [-12.255, 1.788, 13.1], [-0.237, 1.75, 13.147], [-5.843, 2.861, 13.394], [-10.293, 1.688, 15.069], [-3.53, 3.177, 15.195], [-4.395, 0.528, 15.518], [-11.219, -1.026, 15.784], [-1.413, 4.336, 16.705], [-8.202, 2.883, 16.424], [-2.322, 1.549, 17.251], [-9.08, 0.105, 17.152], [-4.608, 3.139, 17.796], [-11.398, 1.715, 17.759], [-6.617, 0.495, 18.486], [-13.75, -0.767, 18.697], [-8.904, 2.013, 19.182], [-2.206, 3.544, 19.33], [-9.814, -0.799, 19.728], [-3.206, 0.789, 19.807], [-13.855, 2.003, 20.796], [-6.755, 3.175, 20.683], [-1.151, 1.923, 21.447], [-7.742, 0.476, 21.358], [-3.384, 3.588, 22.061], [-10.4, 1.61, 21.751]]}, "structure_relaxed_in_r2scan": {"lattice_angstrom": [[0.0, 5.327, 0.0], [-13.841, -2.664, 0.0], [-2.369, -0.588, 39.562]], "species": ["Bi", "Bi", "Bi", "Bi", "Bi", "Bi", "Pd", "Pd", "Pd", "Pd", "Pd", "Si", "Si", "Si", "Si", "Si", "Si", "Si", "Si", "Si", "C", "C", "C", "C", "C", "C", "C", "C", "C", "Si", "Si", "Si", "Si", "Si", "Si", "Si", "Si", "Si", "C", "C", "C", "C", "C", "C", "C", "C", "C", "Si", "Si", "Si", "Si", "Si", "Si", "Si", "Si", "Si", "C", "C", "C", "C", "C", "C", "C", "C", "C", "Si", "Si", "Si", "Si", "Si", "Si", "Si", "Si", "Si", "C", "C", "C", "C", "C", "C", "C", "C", "C", "Si", "Si", "Si", "Si", "Si", "Si", "Si", "Si", "Si", "C", "C", "C", "C", "C", "C", "C", "C", "C", "Si", "Si", "Si", "Si", "Si", "Si", "Si", "Si", "Si", "C", "C", "C", "C", "C", "C", "C", "C", "C", "Si", "Si", "Si", "Si", "Si", "Si", "Si", "Si", "Si", "C", "C", "C", "C", "C", "C", "C", "C", "C", "Si", "Si", "Si", "Si", "Si", "Si", "Si", "Si", "Si", "C", "C", "C", "C", "C", "C", "C", "C", "C", "Si", "Si", "Si", "Si", "Si", "Si", "Si", "Si", "Si", "C", "C", "C", "C", "C", "C", "C", "C", "C", "Si", "Si", "Si", "Si", "Si", "Si", "Si", "Si", "Si", "Pd", "Pd", "Pd", "Bi", "Bi", "Bi", "Bi", "Bi", "Pd", "Pd", "Bi", "Bi", "Bi", "Bi", "Pd", "Pd", "Bi", "Bi", "Bi", "Bi", "Pd", "Pd", "Bi", "Bi", "Bi", "Bi", "Pd", "Pd", "Bi", "Bi"], "cartesian_positions_angstrom": [[-10.244, -0.026, -16.742], [-3.299, 2.02, -16.152], [-5.376, -0.506, -15.828], [-13.842, -1.08, -15.795], [-8.13, -1.81, -14.975], [-11.683, 1.957, -14.721], [-0.189, 3.695, -13.649], [-10.69, -0.867, -13.702], [-3.154, 3.622, -13.68], [-7.376, 0.881, -13.636], [-4.536, 0.956, -13.597], [-9.292, 0.421, -12.3], [-12.607, -0.385, -12.344], [-1.617, 2.421, -12.268], [-2.754, 0.162, -12.272], [-4.858, 2.823, -12.242], [-0.118, 0.246, -12.22], [-6.099, -0.412, -12.228], [-10.237, 2.672, -12.228], [-7.742, 2.751, -12.21], [-12.337, -0.016, -10.461], [-9.229, 0.04, -10.416], [-10.748, 2.689, -10.403], [-3.047, 0.002, -10.393], [-1.559, 2.659, -10.383], [-4.623, 2.66, -10.373], [-6.146, -0.026, -10.375], [-0.017, 5.332, -10.355], [-7.681, 2.654, -10.324], [-12.302, 1.773, -9.839], [-10.779, -0.864, -9.809], [-3.086, 1.771, -9.757], [-7.699, -0.877, -9.759], [-4.597, 4.437, -9.76], [-6.146, 1.754, -9.758], [-1.536, 4.429, -9.752], [-0.014, 1.778, -9.743], [-9.228, 1.787, -9.72], [-12.299, 1.771, -7.916], [-10.77, -0.879, -7.902], [-3.079, 1.773, -7.867], [-7.697, -0.882, -7.869], [-4.606, 4.439, -7.869], [-6.15, 1.766, -7.867], [-1.538, 4.432, -7.864], [-13.846, -0.885, -7.865], [-9.233, 1.779, -7.849], [-12.301, -1.78, -7.266], [-10.775, 0.887, -7.249], [-6.152, 3.549, -7.248], [-13.834, 0.891, -7.249], [-9.236, -1.766, -7.245], [-1.541, 0.884, -7.241], [-4.612, 0.885, -7.234], [-3.074, 3.548, -7.235], [-7.69, 0.89, -7.232], [-1.54, 0.886, -5.347], [-12.302, -1.779, -5.36], [-13.838, 0.891, -5.351], [-9.23, -1.773, -5.349], [-10.769, 0.888, -5.351], [-6.152, 3.553, -5.35], [-7.69, 0.889, -5.341], [-3.076, 3.55, -5.343], [-4.614, 0.888, -5.341], [-13.84, -0.888, -4.73], [-10.768, -0.888, -4.728], [-12.303, 1.776, -4.726], [-7.69, -0.888, -4.724], [-9.231, 1.776, -4.726], [-4.614, 4.44, -4.723], [-6.152, 1.778, -4.723], [-1.538, 4.438, -4.724], [-3.076, 1.775, -4.722], [-13.841, -0.888, -2.836], [-10.765, -0.888, -2.836], [-12.303, 1.776, -2.836], [-7.69, -0.888, -2.836], [-9.227, 1.776, -2.836], [-4.614, 4.44, -2.836], [-6.152, 1.776, -2.836], [-1.538, 4.44, -2.836], [-3.076, 1.776, -2.836], [-12.303, 0.0, -2.205], [-9.227, 0.0, -2.205], [-10.765, 2.664, -2.205], [-6.152, 0.0, -2.205], [-7.69, 2.664, -2.205], [-3.076, 0.0, -2.205], [-4.614, 2.664, -2.205], [0.0, 0.0, -2.205], [-1.538, 2.664, -2.205], [-12.303, 0.0, -0.312], [-9.227, 0.0, -0.312], [-10.765, 2.664, -0.312], [-6.152, 0.0, -0.312], [-7.69, 2.664, -0.312], [-3.076, 0.0, -0.312], [-4.614, 2.664, -0.312], [0.0, 0.0, -0.312], [-1.538, 2.664, -0.312], [-13.841, -0.888, 0.312], [-10.765, -0.888, 0.312], [-12.303, 1.776, 0.312], [-7.69, -0.888, 0.312], [-9.227, 1.776, 0.312], [-4.614, 4.44, 0.312], [-6.152, 1.776, 0.312], [-1.538, 4.44, 0.312], [-3.076, 1.776, 0.312], [-13.841, -0.888, 2.199], [-10.765, -0.888, 2.199], [-12.303, 1.776, 2.199], [-7.69, -0.888, 2.199], [-9.227, 1.776, 2.199], [-4.614, 4.44, 2.199], [-6.152, 1.776, 2.199], [-1.538, 4.44, 2.199], [-3.076, 1.776, 2.199], [-1.538, 0.888, 2.83], [-12.303, -1.776, 2.83], [-13.841, 0.888, 2.83], [-9.227, -1.776, 2.83], [-10.765, 0.888, 2.83], [-6.152, 3.552, 2.83], [-7.69, 0.888, 2.83], [-3.076, 3.552, 2.83], [-4.614, 0.888, 2.83], [-1.534, 0.888, 4.725], [-12.3, -1.781, 4.73], [-13.834, 0.886, 4.73], [-9.231, -1.777, 4.724], [-10.761, 0.885, 4.735], [-6.15, 3.558, 4.71], [-7.688, 0.891, 4.724], [-3.067, 3.554, 4.715], [-4.612, 0.894, 4.717], [-13.835, -0.891, 5.357], [-10.766, -0.892, 5.365], [-12.297, 1.772, 5.368], [-7.694, -0.891, 5.338], [-9.224, 1.777, 5.363], [-4.605, 4.44, 5.327], [-6.15, 1.789, 5.338], [-1.53, 4.44, 5.353], [-3.073, 1.78, 5.342], [-4.602, 4.442, 7.2], [-7.695, -0.891, 7.218], [-6.148, 1.799, 7.219], [-3.078, 1.784, 7.225], [-1.534, 4.44, 7.243], [-13.834, -0.894, 7.249], [-10.761, -0.895, 7.258], [-12.292, 1.771, 7.268], [-9.215, 1.778, 7.263], [-6.146, 0.01, 7.772], [-3.08, 0.012, 7.851], [-1.539, 2.654, 7.867], [-4.607, 2.678, 7.868], [-13.836, 2.658, 7.886], [-7.678, 2.675, 7.892], [-9.223, -0.006, 7.888], [-12.295, -0.012, 7.906], [-10.75, 2.663, 7.911], [-6.144, 0.027, 9.61], [-3.097, 0.014, 9.741], [-1.55, 2.639, 9.754], [-9.212, -0.016, 9.778], [-4.609, 2.691, 9.781], [-12.295, -0.028, 9.814], [-0.007, 5.31, 9.809], [-10.742, 2.654, 9.823], [-7.663, 2.685, 9.843], [-1.581, 4.412, 10.324], [-7.618, -0.825, 10.384], [-6.116, 1.751, 10.378], [-4.658, -0.84, 10.367], [-12.287, 1.753, 10.4], [-0.019, 1.771, 10.421], [-9.202, 1.751, 10.438], [-3.089, 1.776, 10.471], [-10.745, -0.9, 10.543], [-5.97, 0.121, 12.243], [-3.383, 1.565, 12.831], [-10.881, -0.947, 12.935], [-2.336, 4.264, 12.932], [-8.758, 0.817, 12.962], [-12.298, 1.774, 13.102], [-0.295, 1.718, 13.15], [-5.856, 2.855, 13.392], [-10.343, 1.715, 15.059], [-3.543, 3.188, 15.206], [-4.429, 0.548, 15.483], [-11.222, -0.998, 15.777], [-1.44, 4.35, 16.662], [-8.249, 2.92, 16.415], [-2.32, 1.552, 17.225], [-9.086, 0.16, 17.145], [-4.663, 3.117, 17.786], [-11.396, 1.742, 17.828], [-6.594, 0.488, 18.541], [-13.736, -0.745, 18.669], [-8.881, 2.011, 19.206], [-2.236, 3.533, 19.266], [-9.85, -0.808, 19.674], [-3.196, 0.778, 19.77], [-13.88, 1.978, 20.768], [-6.724, 3.165, 20.715], [-1.164, 1.957, 21.402], [-7.768, 0.472, 21.361], [-3.419, 3.592, 22.04], [-10.401, 1.58, 21.775]]}}, {"contact_face": "(110)", "contact_strains_percent": [3.6, -5.9], "area_angstrom2": 73.7, "formula": "C72Bi24Pd15Si81", "electron_barrier_eV": 1.33, "hole_barrier_eV": 1.81, "interface_energy_J_per_m2": 1.73, "rough_electron_barrier_at_the_opposite_face_eV": 1.3, "k_mesh": [4, 4, 1], "largest_force_eV_per_angstrom": 0.093, "relaxation_settled": true, "thickest_mixed_layer_angstrom": 0.0, "contact_atoms": 39, "contact_atoms_over_3.6_angstrom_from_the_semiconductors": 23, "structure_from_the_learned_potential": {"lattice_angstrom": [[-1.538, 7.991, 0.0], [-9.227, 0.0, 0.0], [-2.96, -3.103, 35.976]], "species": ["Bi", "Bi", "Pd", "Pd", "Bi", "Bi", "Bi", "Bi", "Bi", "Bi", "Pd", "Pd", "Pd", "Pd", "Si", "Si", "Si", "Si", "Si", "Si", "Si", "Si", "Si", "C", "C", "C", "C", "C", "C", "C", "C", "C", "Si", "Si", "Si", "Si", "Si", "Si", "Si", "Si", "Si", "C", "C", "C", "C", "C", "C", "C", "C", "C", "Si", "Si", "Si", "Si", "Si", "Si", "Si", "Si", "Si", "C", "C", "C", "C", "C", "C", "C", "C", "C", "Si", "Si", "Si", "Si", "Si", "Si", "Si", "Si", "Si", "C", "C", "C", "C", "C", "C", "C", "C", "C", "Si", "Si", "Si", "Si", "Si", "Si", "Si", "Si", "Si", "C", "C", "C", "C", "C", "C", "C", "C", "C", "Si", "Si", "Si", "Si", "Si", "Si", "Si", "Si", "Si", "C", "C", "C", "C", "C", "C", "C", "C", "C", "Si", "Si", "Si", "Si", "Si", "Si", "Si", "Si", "Si", "C", "C", "C", "C", "C", "C", "C", "C", "C", "Si", "Si", "Si", "Si", "Si", "Si", "Si", "Si", "Si", "C", "C", "C", "C", "C", "C", "C", "C", "C", "Si", "Si", "Si", "Si", "Si", "Si", "Si", "Si", "Si", "Pd", "Bi", "Pd", "Pd", "Bi", "Bi", "Bi", "Bi", "Bi", "Pd", "Pd", "Bi", "Bi", "Bi", "Bi", "Pd", "Pd", "Bi", "Bi", "Bi", "Bi", "Pd", "Pd", "Bi", "Bi"], "cartesian_positions_angstrom": [[-5.939, 5.664, -15.28], [-0.571, 1.758, -15.252], [-2.97, 0.182, -15.032], [-8.478, 4.306, -14.665], [-6.686, 2.252, -13.564], [-8.933, 6.997, -13.599], [-2.935, 6.666, -13.296], [-3.535, 1.879, -12.958], [-0.989, 3.879, -12.349], [-5.541, 5.148, -11.76], [-6.207, 0.348, -11.223], [-10.62, 8.0, -11.173], [-4.603, 7.848, -11.045], [-7.889, 2.855, -11.044], [-2.886, 6.862, -9.76], [-9.086, 6.851, -9.782], [-6.413, 7.023, -9.772], [-1.963, 4.602, -9.762], [-2.758, 1.893, -9.728], [-9.544, 1.822, -9.734], [-7.836, 4.793, -9.728], [-6.033, 2.094, -9.731], [-4.38, 3.852, -9.708], [-6.162, 7.097, -7.893], [-1.564, 4.441, -7.881], [-3.052, 7.099, -7.88], [-4.602, 4.393, -7.876], [-9.214, 7.103, -7.886], [-9.238, 1.78, -7.874], [-6.158, 1.795, -7.876], [-3.055, 1.766, -7.849], [-7.699, 4.471, -7.863], [-4.604, 6.195, -7.299], [-7.691, 0.891, -7.282], [-9.241, 3.562, -7.266], [-4.608, 0.892, -7.268], [-1.524, 6.213, -7.236], [-6.164, 3.567, -7.236], [-1.531, 0.872, -7.226], [-7.692, 6.229, -7.205], [-3.067, 3.536, -7.196], [-1.531, 6.214, -5.348], [-1.536, 0.878, -5.341], [-3.074, 3.548, -5.324], [-7.689, 6.222, -5.331], [-7.691, 0.889, -5.373], [-9.232, 3.554, -5.364], [-4.613, 6.209, -5.384], [-4.613, 0.887, -5.367], [-6.159, 3.556, -5.348], [-9.228, 7.11, -4.718], [-9.226, 1.776, -4.727], [-1.535, 4.44, -4.715], [-6.145, 7.103, -4.726], [-6.154, 1.774, -4.729], [-7.695, 4.441, -4.719], [-3.077, 7.094, -4.725], [-3.075, 1.768, -4.717], [-4.618, 4.44, -4.721], [-9.227, 7.103, -2.836], [-9.227, 1.776, -2.836], [-1.538, 4.44, -2.836], [-6.152, 7.103, -2.836], [-6.152, 1.776, -2.836], [-7.69, 4.44, -2.836], [-3.076, 7.103, -2.836], [-3.076, 1.776, -2.836], [-4.614, 4.44, -2.836], [-6.152, 0.0, -2.205], [-7.69, 2.664, -2.205], [-9.227, 5.327, -2.205], [-3.076, 0.0, -2.205], [-4.614, 2.664, -2.205], [-6.152, 5.327, -2.205], [0.0, 0.0, -2.205], [-1.538, 2.664, -2.205], [-3.076, 5.327, -2.205], [-6.152, 0.0, -0.312], [-7.69, 2.664, -0.312], [-9.227, 5.327, -0.312], [-3.076, 0.0, -0.312], [-4.614, 2.664, -0.312], [-6.152, 5.327, -0.312], [0.0, 0.0, -0.312], [-1.538, 2.664, -0.312], [-3.076, 5.327, -0.312], [-9.227, 7.103, 0.312], [-9.227, 1.776, 0.312], [-1.538, 4.44, 0.312], [-6.152, 7.103, 0.312], [-6.152, 1.776, 0.312], [-7.69, 4.44, 0.312], [-3.076, 7.103, 0.312], [-3.076, 1.776, 0.312], [-4.614, 4.44, 0.312], [-9.227, 7.103, 2.199], [-9.227, 1.776, 2.199], [-1.538, 4.44, 2.199], [-6.152, 7.103, 2.199], [-6.152, 1.776, 2.199], [-7.69, 4.44, 2.199], [-3.076, 7.103, 2.199], [-3.076, 1.776, 2.199], [-4.614, 4.44, 2.199], [-1.538, 6.215, 2.83], [-1.538, 0.888, 2.83], [-3.076, 3.552, 2.83], [-7.69, 6.215, 2.83], [-7.69, 0.888, 2.83], [-9.227, 3.552, 2.83], [-4.614, 6.215, 2.83], [-4.614, 0.888, 2.83], [-6.152, 3.552, 2.83], [-1.542, 6.215, 4.729], [-1.535, 0.889, 4.73], [-3.076, 3.552, 4.73], [-7.686, 6.217, 4.732], [-7.692, 0.887, 4.724], [-9.225, 3.555, 4.734], [-4.611, 6.22, 4.728], [-4.613, 0.888, 4.729], [-6.15, 3.554, 4.726], [-9.232, 7.102, 5.339], [-9.225, 1.777, 5.35], [-1.54, 4.44, 5.351], [-6.145, 7.104, 5.353], [-6.156, 1.776, 5.335], [-7.684, 4.442, 5.352], [-3.077, 7.107, 5.356], [-3.073, 1.774, 5.345], [-4.614, 4.446, 5.344], [-9.236, 7.099, 7.225], [-6.158, 1.773, 7.222], [-4.615, 4.448, 7.237], [-3.073, 1.775, 7.241], [-1.54, 4.441, 7.253], [-9.223, 1.776, 7.251], [-3.079, 7.112, 7.258], [-7.678, 4.442, 7.255], [-6.14, 7.106, 7.258], [-4.619, 2.667, 7.826], [-7.699, 7.982, 7.833], [-9.22, 5.332, 7.858], [-1.538, 2.657, 7.865], [-3.086, 5.338, 7.873], [-7.684, 2.664, 7.869], [-10.762, 7.987, 7.879], [-6.14, 5.331, 7.891], [-3.07, 0.014, 7.903], [-4.64, 2.668, 9.692], [-7.709, 7.966, 9.707], [-9.213, 5.327, 9.759], [-3.09, 5.345, 9.779], [-10.757, 7.987, 9.778], [-1.534, 2.657, 9.784], [-7.68, 2.666, 9.796], [-6.132, 5.332, 9.829], [-3.067, 0.043, 9.845], [-1.538, 4.45, 10.296], [-6.133, 1.745, 10.327], [-6.162, 7.137, 10.383], [-9.214, 1.764, 10.401], [-3.115, 1.86, 10.447], [-7.682, 4.445, 10.42], [-9.226, 7.09, 10.453], [-4.584, 4.404, 10.452], [-3.061, 7.121, 10.492], [-3.848, 2.97, 12.53], [-5.391, 0.524, 12.756], [-9.237, 7.018, 12.83], [-2.734, 7.187, 12.846], [-1.543, 4.594, 12.964], [-8.878, 1.602, 13.146], [-7.711, 4.657, 13.135], [-4.784, 5.522, 13.306], [-2.571, 1.32, 14.376], [-3.119, 4.099, 15.212], [-6.978, 0.345, 15.199], [-1.82, 6.801, 15.683], [-5.663, 2.834, 15.605], [-6.218, 7.465, 16.516], [-0.763, 3.575, 16.76], [-8.795, 6.125, 17.059], [-3.498, 1.994, 17.181], [-7.65, 0.941, 17.907], [-3.779, 4.895, 17.863], [-1.598, 0.454, 18.559], [-6.918, 4.419, 18.25], [-1.982, 3.274, 19.299], [-7.249, 7.275, 19.124], [-4.603, 1.761, 19.821], [-9.865, 5.758, 19.716]]}, "structure_relaxed_in_r2scan": {"lattice_angstrom": [[-1.538, 7.991, 0.0], [-9.227, 0.0, 0.0], [-3.053, -3.047, 35.975]], "species": ["Bi", "Bi", "Pd", "Pd", "Bi", "Bi", "Bi", "Bi", "Bi", "Bi", "Pd", "Pd", "Pd", "Pd", "Si", "Si", "Si", "Si", "Si", "Si", "Si", "Si", "Si", "C", "C", "C", "C", "C", "C", "C", "C", "C", "Si", "Si", "Si", "Si", "Si", "Si", "Si", "Si", "Si", "C", "C", "C", "C", "C", "C", "C", "C", "C", "Si", "Si", "Si", "Si", "Si", "Si", "Si", "Si", "Si", "C", "C", "C", "C", "C", "C", "C", "C", "C", "Si", "Si", "Si", "Si", "Si", "Si", "Si", "Si", "Si", "C", "C", "C", "C", "C", "C", "C", "C", "C", "Si", "Si", "Si", "Si", "Si", "Si", "Si", "Si", "Si", "C", "C", "C", "C", "C", "C", "C", "C", "C", "Si", "Si", "Si", "Si", "Si", "Si", "Si", "Si", "Si", "C", "C", "C", "C", "C", "C", "C", "C", "C", "Si", "Si", "Si", "Si", "Si", "Si", "Si", "Si", "Si", "C", "C", "C", "C", "C", "C", "C", "C", "C", "Si", "Si", "Si", "Si", "Si", "Si", "Si", "Si", "Si", "C", "C", "C", "C", "C", "C", "C", "C", "C", "Si", "Si", "Si", "Si", "Si", "Si", "Si", "Si", "Si", "Pd", "Bi", "Pd", "Pd", "Bi", "Bi", "Bi", "Bi", "Bi", "Pd", "Pd", "Bi", "Bi", "Bi", "Bi", "Pd", "Pd", "Bi", "Bi", "Bi", "Bi", "Pd", "Pd", "Bi", "Bi"], "cartesian_positions_angstrom": [[-5.933, 5.607, -15.308], [-0.574, 1.694, -15.228], [-2.987, 0.074, -15.08], [-8.443, 4.279, -14.793], [-6.725, 2.187, -13.596], [-9.018, 7.003, -13.597], [-2.927, 6.631, -13.296], [-3.519, 1.859, -13.082], [-0.989, 3.899, -12.438], [-5.722, 5.141, -11.703], [-6.215, 0.324, -11.215], [-10.607, 7.981, -11.149], [-4.568, 7.89, -11.072], [-7.879, 2.909, -11.062], [-2.913, 6.891, -9.75], [-9.063, 6.862, -9.765], [-6.342, 7.106, -9.773], [-1.948, 4.603, -9.781], [-2.765, 1.908, -9.742], [-9.531, 1.837, -9.755], [-7.888, 4.768, -9.692], [-6.044, 2.087, -9.744], [-4.369, 3.882, -9.725], [-6.158, 7.1, -7.894], [-1.564, 4.448, -7.879], [-3.045, 7.099, -7.872], [-4.607, 4.395, -7.881], [-9.208, 7.102, -7.878], [-9.24, 1.783, -7.883], [-6.158, 1.8, -7.886], [-3.049, 1.773, -7.854], [-7.698, 4.477, -7.841], [-4.599, 6.197, -7.3], [-7.694, 0.895, -7.289], [-9.244, 3.562, -7.261], [-4.605, 0.901, -7.272], [-1.522, 6.215, -7.229], [-6.164, 3.565, -7.234], [-1.529, 0.878, -7.227], [-7.688, 6.235, -7.197], [-3.068, 3.541, -7.198], [-1.529, 6.216, -5.34], [-1.535, 0.882, -5.338], [-3.075, 3.551, -5.323], [-7.687, 6.225, -5.323], [-7.692, 0.891, -5.372], [-9.233, 3.555, -5.358], [-4.612, 6.211, -5.38], [-4.614, 0.89, -5.365], [-6.158, 3.556, -5.343], [-9.226, 7.114, -4.72], [-9.225, 1.777, -4.729], [-1.535, 4.441, -4.717], [-6.144, 7.106, -4.728], [-6.155, 1.775, -4.732], [-7.694, 4.442, -4.721], [-3.075, 7.098, -4.728], [-3.075, 1.771, -4.721], [-4.618, 4.443, -4.724], [-9.227, 7.103, -2.836], [-9.227, 1.776, -2.836], [-1.538, 4.44, -2.836], [-6.152, 7.103, -2.836], [-6.152, 1.776, -2.836], [-7.69, 4.44, -2.836], [-3.076, 7.103, -2.836], [-3.076, 1.776, -2.836], [-4.614, 4.44, -2.836], [-6.152, 0.0, -2.205], [-7.69, 2.664, -2.205], [-9.227, 5.327, -2.205], [-3.076, 0.0, -2.205], [-4.614, 2.664, -2.205], [-6.152, 5.327, -2.205], [0.0, 0.0, -2.205], [-1.538, 2.664, -2.205], [-3.076, 5.327, -2.205], [-6.152, 0.0, -0.312], [-7.69, 2.664, -0.312], [-9.227, 5.327, -0.312], [-3.076, 0.0, -0.312], [-4.614, 2.664, -0.312], [-6.152, 5.327, -0.312], [0.0, 0.0, -0.312], [-1.538, 2.664, -0.312], [-3.076, 5.327, -0.312], [-9.227, 7.103, 0.312], [-9.227, 1.776, 0.312], [-1.538, 4.44, 0.312], [-6.152, 7.103, 0.312], [-6.152, 1.776, 0.312], [-7.69, 4.44, 0.312], [-3.076, 7.103, 0.312], [-3.076, 1.776, 0.312], [-4.614, 4.44, 0.312], [-9.227, 7.103, 2.199], [-9.227, 1.776, 2.199], [-1.538, 4.44, 2.199], [-6.152, 7.103, 2.199], [-6.152, 1.776, 2.199], [-7.69, 4.44, 2.199], [-3.076, 7.103, 2.199], [-3.076, 1.776, 2.199], [-4.614, 4.44, 2.199], [-1.538, 6.215, 2.83], [-1.538, 0.888, 2.83], [-3.076, 3.552, 2.83], [-7.69, 6.215, 2.83], [-7.69, 0.888, 2.83], [-9.227, 3.552, 2.83], [-4.614, 6.215, 2.83], [-4.614, 0.888, 2.83], [-6.152, 3.552, 2.83], [-1.541, 6.214, 4.725], [-1.533, 0.89, 4.726], [-3.074, 3.552, 4.727], [-7.684, 6.218, 4.729], [-7.69, 0.887, 4.719], [-9.223, 3.555, 4.73], [-4.61, 6.22, 4.723], [-4.611, 0.887, 4.726], [-6.149, 3.554, 4.722], [-9.23, 7.102, 5.341], [-9.222, 1.778, 5.351], [-1.537, 4.44, 5.354], [-6.142, 7.104, 5.357], [-6.154, 1.776, 5.337], [-7.682, 4.443, 5.355], [-3.075, 7.108, 5.356], [-3.071, 1.774, 5.348], [-4.612, 4.447, 5.346], [-9.232, 7.099, 7.22], [-6.155, 1.772, 7.217], [-4.612, 4.45, 7.233], [-3.07, 1.779, 7.238], [-1.536, 4.441, 7.249], [-9.218, 1.778, 7.245], [-3.077, 7.113, 7.251], [-7.675, 4.444, 7.255], [-6.136, 7.106, 7.257], [-4.618, 2.668, 7.826], [-7.697, 7.982, 7.838], [-9.219, 5.332, 7.866], [-1.532, 2.658, 7.872], [-3.08, 5.338, 7.877], [-7.678, 2.664, 7.874], [-10.758, 7.989, 7.877], [-6.136, 5.333, 7.9], [-3.065, 0.019, 7.907], [-4.635, 2.668, 9.691], [-7.707, 7.97, 9.706], [-9.211, 5.328, 9.762], [-3.083, 5.345, 9.771], [-10.751, 7.987, 9.772], [-1.524, 2.66, 9.785], [-7.67, 2.664, 9.802], [-6.124, 5.341, 9.843], [-3.056, 0.048, 9.846], [-1.537, 4.452, 10.313], [-6.123, 1.741, 10.342], [-6.153, 7.156, 10.39], [-9.21, 1.759, 10.396], [-3.107, 1.863, 10.448], [-7.681, 4.448, 10.42], [-9.223, 7.091, 10.458], [-4.575, 4.404, 10.446], [-3.052, 7.115, 10.487], [-3.867, 2.994, 12.51], [-5.428, 0.495, 12.75], [-9.258, 7.011, 12.841], [-2.736, 7.139, 12.837], [-1.552, 4.531, 12.981], [-8.906, 1.609, 13.144], [-7.719, 4.668, 13.137], [-4.805, 5.526, 13.305], [-2.607, 1.247, 14.237], [-3.197, 4.088, 15.193], [-7.022, 0.342, 15.262], [-1.763, 6.804, 15.651], [-5.694, 2.799, 15.607], [-6.291, 7.539, 16.658], [-0.758, 3.59, 16.66], [-8.766, 6.053, 17.057], [-3.437, 1.967, 17.07], [-7.768, 1.027, 17.982], [-3.829, 4.949, 17.821], [-1.612, 0.319, 18.449], [-6.879, 4.292, 18.246], [-1.976, 3.234, 19.135], [-7.391, 7.308, 19.195], [-4.61, 1.76, 19.667], [-9.94, 5.703, 19.624]]}}], "notes_on_the_results": {"notes": ["the search could add or remove atoms at the chemical potentials given, as if from a reservoir, and the interface energy includes what that gained; had the two crystals been their only source, with pure elements left over, the same cells would give 2.03 J/m², or less if those elements reacted in turn"]}, "run_times": ["structure search with the learned potential PET-MAD, 4 runs (179 to 213 atoms): 634 to 1,574 s each on 16 vCPUs (AMD EPYC, Intel Xeon).", "r²SCAN relaxation in our DFT code, 4 runs (179 to 213 atoms): 150 to 510 s each on 16 vCPUs (AMD EPYC, Intel Xeon).", "r²SCAN single point in our DFT code (179 atoms): 611 s on 16 vCPUs (Intel Xeon).", "r²SCAN single point in our DFT code, 3 runs (192 to 213 atoms): 347 to 453 s each on 16 vCPUs (AMD EPYC)."]}